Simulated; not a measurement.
{"formula": "Ce4OS6", "space_group": "P6_3mc", "property": "Bader charges", "method": {"name": "r²SCAN, with Bader's analysis of the density", "program": "our DFT code", "known_error": "In our tests on over 100 crystals, our DFT code's and VASP's mean charges of an element differed by 0.01 e in the median, and by about 0.3 e at most, in perchlorates, where our DFT code's match a calculation with all the electrons."}, "notes": ["A Bader charge is not an oxidation state: in a salt it's usually smaller, and in an alloy it also counts how the atoms share the space.", "Our own script averages the atoms' charges, and gives any maximum of the density on a bond between two like atoms of a non-metal or metalloid to those atoms.", "Electrons between the atoms, as in an electride, count as an atom's unless the density has a maximum there.", "The remaining notes are on the crystal's structure and ground state.", "r²SCAN leaves the 4f electron of trivalent Ce at the Fermi level, which can make an insulator a metal. A partly filled 4f shell has several states in r²SCAN, and a calculation can end in one that is up to 0.1 eV per atom above the lowest.", "r²SCAN can give a metal moments that are too large, or that the real one lacks, and can choose the wrong order."], "caution": "The crystal's structure or ground state is in some doubt; see the notes after the results.", "structure": {"cell": {"a": 9.038, "c": 6.862}, "sites": [["Ce", "2b", "1/3", "2/3", 0], ["Ce", "6c", 0.1905, 0.8095, 0.4538], ["O", "2b", "1/3", "2/3", 0.3434], ["S", "6c", 0.1389, 0.8611, 0.0666], ["S", "6c", 0.4671, 0.5329, 0.7316]], "relaxed_in": "r²SCAN", "starting_structure": "a calculated one from the Alexandria database"}, "values": {"mean_charges_e": {"Ce": 2.02, "O": -1.29, "S": -1.13}, "mean_basin_volumes_Å3": {"Ce": 18.3, "O": 12.3, "S": 26.2}}, "ground_state": {"method": "r²SCAN", "program": "our DFT code", "energy_above_hull_meV_per_atom": 12, "magnetic_order": "ferromagnetic", "kind_of_order_is_decided_in_this_method": false}, "notes_on_the_results": {"notes": ["The remaining notes are on the crystal's structure and ground state.", "The magnetic order is undecided, since the runs disagree on how the lowest states rank."]}, "run_times": {"this_property": ["Our DFT code, r²SCAN single point with Bader charges (22 atoms, 288 k-points, spin-polarised): 26 min on 16 vCPUs (Intel Xeon)."]}}